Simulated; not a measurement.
{"material": "amorphous SiO₂/largely crystalline HfO₂ with an oxide layer of 75% Tm and 25% Po", "family": "dipole layers between amorphous silica and largely crystalline hafnia", "design": {"dopant": "Po", "codopant": "Tm", "share": 75}, "added_cations_1e14_per_cm2": {"Po": 1.81, "Tm": 5.44}, "method": "Learned potentials made this structure. NEP89 quenched the two films, and PET-MAD relaxed them, and then, with every mass set to 25 u, melted the middle of the stack at 5000 K, held it at 3200 K for 4.5 ps, cooled it to 1400 K in 9 ps and then to 100 K, and relaxed it. r²SCAN in our DFT code at 500 eV (PAW, Γ point, dipole correction) then relaxed it for up to 12 steps, towards 0.12 eV/Å. Atoms tagged 0 stayed where the potentials put them, and those tagged 2 moved as one body. The undoped stacks' and crystalline oxides' values were calculated beforehand in our DFT code, with the same PAW files. A threshold shift is the vacuum step of a blank, which is the same stack with a layer of HfO₂, less this stack's. The learned potential is poor for open 4f shells, so it melted Lu in place of Tm, and only the DFT relaxation tells the two apart. There Tm is trivalent, with its 4f electrons held in the core, so their levels are left out of the gap.", "check_against_measurements": "This method missed its check: for six elements, differences between mean shifts were 0.32 V off, where 0.25 was allowed and predicting no change gives 0.44. That supports a large change's direction, and not its size. The other quantities are unchecked. No measured shift was compared for Po. No measured shift was compared for Tm.", "limits": "There is no silicon channel, gate metal or fixed charge, and the layer was put at the interface by hand. The potentials have no explicit long-range electrostatics. PET-MAD's energies favour large dipoles more than r²SCAN's do, so it probably exaggerates differences between layers. The slab's free faces can set its gap. The melt's height is fixed by an assumed volume for each oxide, which the added thickness mostly repeats.", "note": "This is one small glass. Its step scatters from glass to glass by 0.6 to 1.2 V, depending on the layer, so only the mean of many is a prediction. A state's shares are as our DFT code divides it among the atoms, and another division would give other shares.", "caution": "Some of these results are doubtful; see the notes after them.", "zero_of_the_shifts": "The blank only adds HfO₂ to HfO₂, which should shift nothing, yet its vacuum step lies 0.26 ± 0.05 V from that of the stack with no layer, for an unknown cause. So the zero of these shifts is unsure by about that much, and those from the blank were mostly more negative than the measured ones.", "threshold_shift_of_all_cells_V": {"mean": -0.529, "standard_error": 0.073, "cells": 125, "mean_from_the_stack_with_no_layer": -0.262}, "r2SCAN": {"vacuum_step_hafnia_less_silica_eV": -2.046, "slab_gap_eV": 2.797, "highest_filled_state_shares": {"O": 0.93, "Si": 0.07, "Hf": 0.0, "Po": 0.0, "Tm": 0.0}, "lowest_empty_state_shares": {"O": 0.44, "Si": 0.02, "Hf": 0.01, "Po": 0.51, "Tm": 0.02}, "threshold_shift_V": 0.123, "largest_force_left_eV_per_angstrom": 0.081, "dopants": {"Po": {"effective_coordination_number": 3.24, "oxygen_bond_angstrom": 2.031, "share_of_its_oxygens_on_Si": 0.43, "share_of_its_oxygens_on_Hf": 0.14}, "Tm": {"effective_coordination_number": 5.46, "oxygen_bond_angstrom": 2.227, "share_of_its_oxygens_on_Si": 0.38, "share_of_its_oxygens_on_Hf": 0.58}}, "Si_O_Si_bridges": 41, "oxygens_on_one_Si": 13, "O_O_bonds": 0}, "structure_from_the_learned_potentials": {"cell_angstrom": [10.5, 10.5, 29.0], "elements": "O O O O O Si O Si O O O O Si O Si O Si O Si O O O O Si O Si Si Si O Si O O O Si O Si Si O Si Si O O Si O O Si O Si O O O O O O O Si Si O O O O Si O O O O O O Si O O Si O O O O Hf O Hf Hf Hf Hf O O O O O O O Hf O O O O O O Hf O Hf Hf O O O O O O Hf O O O O Hf O Hf O O O Hf O Hf O O O O Hf O O O O O Hf Hf Hf O O Hf Hf O O Hf O Hf Hf Hf O Po O Tm Tm O O Tm O O O Po O O Tm Tm O O O Tm O", "tags": "111010001010100110011111111010010001111111010010001100111010000001000010112111222221212221211121221211112122112121212222221122122212111112112112111111111111111111111", "positions_angstrom": [[4.188, 2.004, 10.183], [6.872, 7.973, 6.797], [5.011, 3.9, 12.083], [7.817, 4.798, 7.928], [8.062, 9.954, 11.099], [1.522, 1.25, 6.177], [5.402, 3.393, 7.671], [4.64, 0.647, 6.308], [6.029, 9.672, 12.859], [2.52, 8.545, 5.357], [4.135, 4.572, 9.737], [1.077, 5.396, 6.658], [4.469, 0.582, 9.412], [9.558, 6.74, 7.889], [8.636, 4.002, 6.771], [9.55, 0.992, 9.344], [5.675, 10.281, 14.333], [3.071, 0.876, 6.063], [10.462, 2.067, 8.53], [9.51, 9.165, 15.824], [4.569, 9.404, 15.212], [7.58, 7.022, 9.318], [0.497, 9.605, 18.348], [9.088, 4.984, 11.768], [0.604, 3.009, 9.71], [1.171, 0.704, 13.051], [6.608, 0.058, 11.571], [1.106, 8.886, 6.074], [7.843, 4.239, 12.444], [4.436, 5.568, 5.676], [0.708, 10.421, 5.614], [0.055, 4.328, 12.07], [4.964, 9.688, 5.674], [10.241, 6.297, 6.469], [1.336, 2.779, 5.571], [7.6, 8.123, 8.113], [3.958, 3.44, 10.903], [6.811, 1.541, 12.045], [10.446, 0.048, 15.662], [9.158, 10.016, 9.898], [5.867, 4.924, 14.369], [9.145, 5.048, 10.129], [2.011, 4.146, 6.204], [2.258, 8.05, 10.037], [1.316, 8.785, 7.701], [4.153, 4.334, 8.155], [10.382, 0.314, 14.032], [5.995, 3.208, 6.146], [0.04, 7.7, 5.691], [4.352, 5.691, 7.296], [1.031, 7.473, 12.324], [10.395, 9.122, 10.448], [7.597, 3.036, 6.041], [9.241, 5.176, 5.802], [3.099, 10.235, 9.24], [0.907, 3.16, 11.293], [1.273, 8.646, 11.221], [9.753, 3.099, 7.512], [8.466, 9.376, 8.572], [5.626, 4.54, 5.282], [3.855, 8.33, 7.596], [4.02, 8.399, 5.966], [4.667, 7.1, 5.23], [5.421, 1.825, 5.542], [1.115, 1.322, 7.722], [5.581, 10.319, 10.316], [2.792, 3.655, 7.557], [5.012, 0.698, 7.892], [2.661, 8.774, 8.618], [3.067, 4.83, 5.162], [3.956, 6.623, 13.062], [8.626, 5.834, 8.857], [2.315, 5.464, 20.228], [2.309, 8.339, 20.361], [2.254, 2.081, 23.837], [7.332, 4.76, 18.404], [4.147, 8.778, 19.87], [5.496, 0.347, 20.103], [7.504, 8.479, 23.41], [2.253, 5.893, 22.315], [0.504, 8.48, 23.413], [0.504, 3.229, 23.412], [7.504, 7.006, 22.022], [8.924, 6.546, 12.174], [0.503, 9.731, 21.828], [2.322, 1.282, 13.971], [0.505, 1.758, 22.022], [5.755, 7.334, 23.836], [0.504, 4.48, 21.83], [2.657, 3.924, 16.669], [9.252, 9.773, 23.783], [5.116, 1.338, 17.174], [0.432, 6.945, 18.763], [3.827, 9.648, 18.07], [9.253, 2.081, 23.836], [9.319, 0.488, 20.191], [4.005, 8.479, 23.413], [7.503, 1.756, 22.022], [4.11, 8.013, 16.815], [5.753, 5.892, 22.314], [7.434, 1.878, 18.825], [5.863, 5.8, 20.243], [9.907, 3.239, 19.392], [9.912, 1.169, 16.69], [2.254, 7.332, 23.838], [8.292, 7.125, 17.52], [5.753, 0.643, 22.312], [9.254, 7.332, 23.838], [4.033, 7.102, 18.641], [4.362, 4.796, 17.318], [4.002, 4.479, 21.831], [7.571, 8.441, 16.236], [7.503, 9.73, 21.826], [0.491, 5.068, 19.507], [4.002, 9.729, 21.829], [2.526, 7.215, 15.991], [2.251, 9.774, 23.786], [2.253, 0.644, 22.313], [0.504, 7.007, 22.023], [9.254, 0.644, 22.311], [5.754, 2.083, 23.837], [5.753, 4.524, 23.788], [2.306, 4.415, 14.875], [5.098, 1.289, 14.333], [7.504, 3.228, 23.413], [4.004, 1.757, 22.023], [4.382, 3.18, 19.416], [4.003, 7.005, 22.026], [7.502, 4.48, 21.829], [2.251, 4.524, 23.789], [8.0, 3.56, 19.769], [9.254, 5.893, 22.313], [7.51, 10.097, 19.685], [7.714, 7.518, 14.434], [8.801, 8.373, 19.947], [3.984, 1.364, 18.939], [4.161, 5.132, 19.477], [9.253, 4.522, 23.786], [7.115, 3.015, 15.771], [7.033, 1.352, 16.872], [5.754, 9.774, 23.785], [0.391, 8.606, 19.972], [7.59, 6.849, 19.372], [4.004, 3.228, 23.414], [6.229, 8.363, 19.676], [5.735, 5.9, 12.639], [0.555, 1.765, 11.998], [0.588, 7.921, 16.802], [6.511, 2.869, 13.586], [2.291, 0.902, 19.987], [1.221, 4.549, 17.762], [6.347, 4.992, 16.473], [1.444, 9.928, 15.944], [7.465, 9.926, 17.71], [7.024, 10.348, 15.271], [9.497, 7.987, 13.47], [1.7, 9.942, 12.127], [9.072, 5.606, 20.222], [2.072, 6.286, 14.019], [0.365, 1.237, 18.724], [2.552, 1.982, 17.32], [0.088, 6.909, 14.814], [5.878, 7.223, 16.443], [3.275, 0.673, 15.683], [2.47, 3.553, 11.504]]}, "structure_after_r2SCAN": {"cell_angstrom": [10.5, 10.5, 29.0], "elements": "O O O O O Si O Si O O O O Si O Si O Si O Si O O O O Si O Si Si Si O Si O O O Si O Si Si O Si Si O O Si O O Si O Si O O O O O O O Si Si O O O O Si O O O O O O Si O O Si O O O O Hf O Hf Hf Hf Hf O O O O O O O Hf O O O O O O Hf O Hf Hf O O O O O O Hf O O O O Hf O Hf O O O Hf O Hf O O O O Hf O O O O O Hf Hf Hf O O Hf Hf O O Hf O Hf Hf Hf O Po O Tm Tm O O Tm O O O Po O O Tm Tm O O O Tm O", "tags": "111010001010100110011111111010010001111111010010001100111010000001000010112111222221212221211121221211112122112121212222221122122212111112112112111111111111111111111", "positions_angstrom": [[4.19, 1.938, 10.181], [6.891, 7.964, 6.807], [5.088, 3.804, 11.988], [7.817, 4.798, 7.928], [8.113, 9.756, 10.921], [1.522, 1.25, 6.177], [5.402, 3.393, 7.671], [4.64, 0.647, 6.308], [6.13, 9.405, 12.646], [2.52, 8.545, 5.357], [4.138, 4.551, 9.734], [1.077, 5.396, 6.658], [4.462, 0.533, 9.391], [9.558, 6.74, 7.889], [8.636, 4.002, 6.771], [9.554, 0.987, 9.339], [5.788, 10.025, 14.112], [3.071, 0.876, 6.063], [10.462, 2.067, 8.53], [9.591, 8.92, 15.561], [4.737, 9.088, 14.997], [7.617, 7.04, 9.329], [0.653, 9.333, 18.083], [9.13, 4.828, 11.659], [0.656, 2.992, 9.683], [1.303, 0.563, 12.94], [6.674, -0.14, 11.405], [1.106, 8.886, 6.074], [7.881, 4.05, 12.264], [4.436, 5.568, 5.676], [0.708, 10.421, 5.614], [0.093, 4.201, 12.043], [4.964, 9.688, 5.674], [10.241, 6.297, 6.469], [1.336, 2.779, 5.571], [7.698, 8.103, 8.074], [3.985, 3.385, 10.864], [6.904, 1.332, 11.9], [10.556, -0.226, 15.427], [9.268, 9.957, 9.8], [5.98, 4.798, 14.207], [9.227, 4.962, 10.032], [2.011, 4.146, 6.204], [2.348, 7.955, 9.987], [1.316, 8.785, 7.701], [4.153, 4.334, 8.155], [10.474, 0.096, 13.814], [5.995, 3.208, 6.146], [0.04, 7.7, 5.691], [4.352, 5.691, 7.296], [1.069, 7.351, 12.191], [10.527, 9.137, 10.409], [7.597, 3.036, 6.041], [9.241, 5.176, 5.802], [3.063, 10.234, 9.241], [0.981, 3.072, 11.257], [1.374, 8.557, 11.161], [9.753, 3.099, 7.512], [8.678, 9.309, 8.433], [5.626, 4.54, 5.282], [3.855, 8.33, 7.596], [4.02, 8.399, 5.966], [4.667, 7.1, 5.23], [5.421, 1.825, 5.542], [1.115, 1.322, 7.722], [5.582, 10.197, 10.208], [2.792, 3.655, 7.557], [5.012, 0.698, 7.892], [2.661, 8.774, 8.618], [3.067, 4.83, 5.162], [4.027, 6.472, 12.946], [8.626, 5.834, 8.857], [2.492, 5.175, 19.954], [2.497, 8.046, 20.107], [2.443, 1.807, 23.552], [7.578, 4.533, 18.129], [4.317, 8.502, 19.589], [5.679, 0.079, 19.819], [7.693, 8.204, 23.125], [2.441, 5.618, 22.029], [0.692, 8.205, 23.127], [0.693, 2.954, 23.127], [7.693, 6.731, 21.737], [8.934, 6.38, 12.052], [0.692, 9.456, 21.542], [2.38, 1.159, 13.931], [0.693, 1.483, 21.737], [5.944, 7.059, 23.551], [0.693, 4.206, 21.544], [2.833, 3.597, 16.422], [9.44, 9.498, 23.498], [5.226, 1.06, 16.916], [0.6, 6.665, 18.529], [3.963, 9.346, 17.765], [9.442, 1.807, 23.55], [9.492, 0.239, 19.906], [4.193, 8.204, 23.128], [7.692, 1.482, 21.736], [4.195, 7.684, 16.559], [5.942, 5.618, 22.029], [7.578, 1.665, 18.542], [6.058, 5.499, 19.95], [10.093, 2.967, 19.114], [10.05, 0.902, 16.456], [2.442, 7.058, 23.553], [8.543, 6.921, 17.224], [5.941, 0.369, 22.026], [9.442, 7.057, 23.552], [4.183, 6.814, 18.394], [4.516, 4.52, 17.063], [4.19, 4.204, 21.546], [7.635, 8.209, 16.023], [7.692, 9.455, 21.541], [0.677, 4.791, 19.238], [4.19, 9.454, 21.544], [2.575, 6.918, 15.759], [2.44, 9.499, 23.501], [2.442, 0.369, 22.027], [0.693, 6.732, 21.738], [9.442, 0.369, 22.026], [5.942, 1.808, 23.552], [5.942, 4.25, 23.503], [2.47, 4.145, 14.66], [5.148, 1.004, 14.112], [7.692, 2.954, 23.127], [4.192, 1.482, 21.738], [4.499, 2.907, 19.117], [4.192, 6.73, 21.741], [7.69, 4.205, 21.544], [2.439, 4.249, 23.504], [8.196, 3.31, 19.5], [9.443, 5.618, 22.028], [7.7, 9.825, 19.422], [7.729, 7.344, 14.204], [8.985, 8.111, 19.664], [4.153, 1.081, 18.709], [4.33, 4.867, 19.212], [9.442, 4.247, 23.5], [7.19, 2.781, 15.529], [7.144, 1.116, 16.619], [5.943, 9.5, 23.5], [0.585, 8.341, 19.707], [7.786, 6.592, 19.08], [4.192, 2.953, 23.128], [6.407, 8.078, 19.398], [5.804, 5.801, 12.534], [0.707, 1.624, 11.877], [0.615, 7.607, 16.558], [6.532, 2.704, 13.38], [2.472, 0.58, 19.752], [1.419, 4.263, 17.502], [6.519, 4.762, 16.262], [1.537, 9.609, 15.667], [7.578, 9.698, 17.454], [7.154, 10.136, 15.018], [9.547, 7.798, 13.31], [1.905, 9.805, 12.069], [9.256, 5.338, 19.948], [2.097, 5.998, 13.783], [0.572, 0.985, 18.434], [2.642, 1.654, 17.14], [0.098, 6.629, 14.585], [6.022, 6.956, 16.322], [3.392, 0.328, 15.526], [2.516, 3.537, 11.507]]}, "notes_on_the_results": {"known_limit": "Where our DFT code holds a lanthanide's 4f shell in the core, it uses pslibrary's PAW files with an added f projector. That projector was set by agreement with VASP, so a repeat in VASP isn't wholly independent. "}, "run_times": ["melt and quench of 2 cells with the learned potential PET-MAD, 64 runs (165 atoms): 2,279 to 7,648 s each on 4 vCPUs (AMD EPYC, Intel Xeon).", "r²SCAN relaxation in our DFT code, 127 runs (165 atoms): 363 to 1,879 s each on 16 vCPUs (AMD EPYC, Intel Xeon).", "HSE06 single point in our DFT code, 4 runs (165 atoms): 775 to 1,304 s each on 16 vCPUs (AMD EPYC, Intel Xeon)."]}